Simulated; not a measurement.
{"formula": "Y3ZnTe", "space_group": "C2/m", "property": "Bader charges", "method": {"name": "r²SCAN+rVV10, with Bader's analysis of the density", "program": "our DFT code", "known_error": "In our tests on over 100 crystals, our DFT code's and VASP's mean charges of an element differed by 0.01 e in the median, and by about 0.3 e at most, in perchlorates, where our DFT code's match a calculation with all the electrons."}, "notes": ["Sites are numbered by element in the order of the structure's list, and are given only where an element's atoms differ by 0.05 e or more.", "A Bader charge is not an oxidation state: in a salt it's usually smaller, and in an alloy it also counts how the atoms share the space.", "Our own script averages the atoms' charges, and gives any maximum of the density on a bond between two like atoms of a non-metal or metalloid to those atoms.", "Electrons between the atoms, as in an electride, count as an atom's unless the density has a maximum there.", "The values leave out spin–orbit coupling.", "The remaining notes are on the crystal's structure and ground state.", "r²SCAN+rVV10 can give a metal moments that are too large, or that the real one lacks, and can choose the wrong order."], "caution": "The crystal's structure or ground state is in some doubt; see the notes after the results.", "structure": {"cell": {"a": 22.128, "b": 3.968, "c": 6.215, "beta": 98.74}, "sites": [["Y", "4i", -0.0008, 0, 0.2553], ["Y", "4i", 0.1948, 0, 0.0968], ["Y", "4i", 0.3686, 0, 0.4307], ["Zn", "4i", 0.2329, 0, 0.6075], ["Te", "4i", 0.413, 0, 0.9509]], "relaxed_in": "r²SCAN+rVV10", "starting_structure": "a calculated one from the Alexandria database"}, "values": {"mean_charges_e": {"Y": 1.08, "Zn": -1.58, "Te": -1.67}, "charges_of_unlike_sites_e": {"Y1": 0.5, "Y2": 1.39, "Y3": 1.35}, "mean_basin_volumes_Å3": {"Y": 22.5, "Zn": 28.9, "Te": 38.3}}, "ground_state": {"method": "r²SCAN+rVV10", "program": "our DFT code", "energy_above_hull_meV_per_atom": 51, "magnetic_order": "antiferromagnetic", "kind_of_order_is_decided_in_this_method": false}, "notes_on_the_results": {"notes": ["The remaining notes are on the crystal's structure and ground state.", "The magnetic order is undecided, since the lowest states are too close to rank with confidence."]}, "run_times": {"this_property": ["Our DFT code, r²SCAN+rVV10 single point with Bader charges (20 atoms, 196 k-points, spin-polarised): 2.1 min on 16 vCPUs (AMD EPYC)."]}}